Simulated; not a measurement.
{"film": "amorphous In–Ga–Zn oxide (In:Ga:Zn = 2:2:1)", "defect": "one added H", "method": "Plane-wave PAW DFT in VASP 6.6.1, with the potentials In_d, Ga_d_GW, Zn, O and H, at 450 eV, in a periodic amorphous cell of about 72 metal atoms, made self-consistent at the one k-point (¼, ¼, ¼). Each run begins with a rough one in PBEsol, which in a charged cell gives a BRMIX warning, as it starts from neutral atoms. Every run is a single point at a structure that r²SCAN relaxed in our DFT code, in a cell that a learned potential had quenched. A defect's structure is a minimum from a search about one site. It needn't be the lowest there, nor its charge the stable one. The cell has one defect for about 100 O, and a uniform background cancels any charge. Its O are matched to the perfect film's by the least movement, which also names any vacant site, and a distance from the defect is from the nearest of that site and its H. r²SCAN and LAK are meta-GGAs, and HSE06 is a screened hybrid. A quadrupole coupling, as NMR sees it, is C_Q = eQV_zz/h, where V_zz is the largest principal value in size of the electric field gradient at the nucleus, with the atoms at rest and no spin. η is that tensor's asymmetry, from 0 to 1, and near 1 the sign of C_Q means little. Q is 2.85783 for ²H, −25.58 for ¹⁷O, 772 for ¹¹⁵In, 107 for ⁷¹Ga and 122 for ⁶⁷Zn, in mb (Pyykkö, Mol. Phys. 116, 1328, 2018), the last good to 8%. The cores are frozen, so their polarisation is left out. The atoms described are any H, any hydroxyl's O, the nearest metal to any H on metal and, where electrons are trapped, the nearby metal or pair of metals whose spheres gain most s electrons in r²SCAN. Beside an H, those must also match the metals that hold the electrons in our DFT code. If that leaves no O or no metal, the most changed one is added, which is that within 4 Å whose 1s level the defect moves most, up or down. In, Ga and Zn count as bonded to O within 2.65, 2.35 and 2.5 Å, and to H within 2.45, 2.2 and 2.25, and H to O within 1.3.", "film's_making": "The film is modelled by 8 cubic, periodic and stoichiometric cells of 168 atoms, with no surface and no hydrogen of their own. A learned potential cooled each from a melt, at 10 K/ps from 1,900 to 700 K, at no pressure. r²SCAN relaxed the cells to zero pressure, though a cube keeps a shear stress of about 1 GPa, and aged them: it put a vacancy (neutral, and +2) or a proton at each O, or a hydride beside each metal atom, relaxed, undid that and relaxed again, and kept any form that was over 0.04 eV lower with no O–O or metal–metal bond. A wider search can still find lower ones. A sputtered or ALD film isn't made so, and its structure may differ.", "known_errors": "Against PySCF's r²SCAN with all electrons in 11 small molecules, the gradients at In, Ga and Zn were on average 10 to 12% too small with the usual potentials, and 2 to 4% with semicore ones, which free the next s and p shells. With either they were about 4% too small at O, and 3% too large at H. In four cells of amorphous InGaZnO₄, semicore potentials raised In's by 10%, Ga's by 9% and Zn's by 4%. No value here is corrected for that. In five defects' cells with the usual potentials, a cutoff of 600 eV or four k-points moved an element's in r²SCAN by under 1% on average. No larger cell was tried, and no second code has repeated a film.", "lab_check": "Against seven measured couplings of Zn, Ga and O in crystalline oxides and hydroxides, r²SCAN's median miss was 20%, which misses our bar of 15%, LAK's 20% and HSE06's 18%. r²SCAN's were 20 to 26% too small at three Ga, 43% at the one Zn, and up to 17% too large at three O. With semicore potentials, which we tried afterwards, its median miss was 18%. We found none at In or H, or in a film.", "series": "Quadrupole couplings: added H atoms in amorphous In–Ga–Zn oxide (In:Ga:Zn = 2:2:1)", "cell": {"name": "cell 4, site 80", "atoms_with_no_defect": "In28 Ga28 Zn14 O98", "side_Å": 13.07, "film's_density_g/cm³": 5.88}, "charge": "+1", "hydrogen_is": "a hydroxyl", "atoms_within_4_Å_of_the_defect_or_described_below,_by_their_numbers_in_this_cell,_xyz_in_Å": "H 168: 0.00 0.00 0.00; O 92: -0.41 -0.77 -0.46; O 80: 1.29 0.89 1.10; In 21: 0.59 -2.44 0.67; Ga 47: -2.26 -1.34 0.01; In 4: -0.02 -0.46 -2.65; Ga 30: 0.25 2.37 1.33; O 123: -0.62 2.64 -0.31; O 127: 2.14 -0.12 -1.81; O 155: -2.61 -0.16 1.32; O 103: 2.43 -1.53 0.66; O 73: 0.04 -1.29 2.73; Ga 31: -1.37 -0.05 2.70; In 22: 3.14 0.61 0.06; O 115: -0.97 1.74 2.62; O 99: -1.44 -2.93 0.75; O 74: -2.13 -0.09 -2.60; In 24: 2.07 -0.36 2.70; Ga 51: 0.28 3.04 -1.92; O 150: 0.38 1.68 -3.23", "nuclei": [{"nucleus": "²H of atom 168", "is": "a hydroxyl's H", "neighbours_(and_how_many_O_each_metal_has)": "nearest O at 0.988 and 1.91 Å; its O has Ga at 1.99 Å (4 O), In at 2.24 Å (6 O), In at 2.25 Å (6 O)", "C_Q_MHz": {"r²SCAN": 0.231, "LAK": 0.23, "HSE06": 0.232}, "η": {"r²SCAN": 0.05, "LAK": 0.05, "HSE06": 0.05}}, {"nucleus": "¹⁷O of atom 92", "is": "a hydroxyl's O", "neighbours_(and_how_many_O_each_metal_has)": "Ga at 1.99 Å (4 O), In at 2.24 Å (6 O), In at 2.25 Å (6 O); H at 0.988 Å", "from_the_defect_Å": 0.99, "in_the_perfect_film": "Ga at 1.85 Å (4 O), In at 2.09 Å (6 O), In at 2.11 Å (6 O)", "moved_from_there_Å": 0.09, "in_the_perfect_film_in_r²SCAN": {"C_Q_MHz": 4.56, "η": 0.23}, "C_Q_MHz": {"r²SCAN": -5.2, "LAK": -5.45, "HSE06": -5.18}, "η": {"r²SCAN": 0.28, "LAK": 0.25, "HSE06": 0.31}}, {"nucleus": "⁷¹Ga of atom 47", "is": "the most changed metal within 4 Å", "neighbours": "O at 1.80, 1.81, 1.93 and 1.99 Å; nearest metal Zn at 2.96 Å", "from_the_defect_Å": 2.63, "in_the_perfect_film": "O at 1.82, 1.82, 1.85 and 1.97 Å; nearest metal Zn at 2.88 Å", "moved_from_there_Å": 0.13, "in_the_perfect_film_in_r²SCAN": {"C_Q_MHz": 31.0, "η": 0.7}, "C_Q_MHz": {"r²SCAN": -39.5, "LAK": -39.8, "HSE06": -41.3}, "η": {"r²SCAN": 0.29, "LAK": 0.3, "HSE06": 0.3}}], "other_atoms_within_4_Å": {"columns": "the atom (and its neighbours), its distance from the defect in Å, C_Q in MHz in the perfect film in r²SCAN, the same here in r²SCAN, LAK and HSE06, and η here in r²SCAN", "rows": ["O 80 (In2Ga) 1.91 5.67 3.33 3.05 3.54 0.81", "In 21 (6 O) 2.60 376 337 333 352 0.66", "In 4 (6 O) 2.68 -191 -156 -155 -166 0.93", "Ga 30 (4 O) 2.73 -12.7 -12.6 -12.6 -13.1 0.24", "O 123 (Ga2Zn) 2.73 5.51 5.14 4.81 5.35 0.64", "O 127 (In4) 2.81 1.60 1.35 1.32 1.39 0.60", "O 155 (Ga2Zn) 2.92 6.12 5.99 5.60 6.21 0.42", "O 103 (In4) 2.94 3.15 3.15 3.01 3.29 0.86", "O 73 (In3Ga) 3.02 2.63 2.55 2.39 2.67 0.55", "Ga 31 (4 O) 3.03 -9.9 -9.6 -9.5 -9.9 0.18", "In 22 (6 O) 3.20 148 115 113 119 0.72", "O 115 (InGa2) 3.29 5.58 5.56 5.13 5.79 0.31", "O 99 (InGa2Zn) 3.35 -3.65 3.92 3.71 4.06 0.83", "O 74 (InGaZn) 3.36 -3.42 -3.45 -3.21 -3.65 0.78", "In 24 (6 O) 3.43 -186 -140 -139 -147 0.56", "Ga 51 (4 O) 3.61 9.9 9.0 9.0 9.4 0.62", "O 150 (In3Ga) 3.66 3.20 3.50 3.30 3.66 0.42"]}, "run_times": ["r²SCAN ground state, with core levels and field gradients, in VASP, 2 runs (168 to 169 atoms): 670 to 896 s each on 16 vCPUs (AMD EPYC).", "LAK ground state, with core levels and field gradients, in VASP (169 atoms): 1,027 s on 16 vCPUs (AMD EPYC).", "HSE06 ground state, with core levels and field gradients, in VASP (169 atoms): 2,476 s on 16 vCPUs (AMD EPYC)."]}